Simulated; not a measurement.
{"formula": "BaGe7P12", "space_group": "R-3", "property": "refractive index and optical absorption", "method": {"name": "r²SCAN by independent particles, moved to HSE06's gap, without excitons, local fields, phonons or spin–orbit coupling", "program": "dft", "known_error": "In our tests on 54 crystals with direct gaps over 1.2 eV, it missed the refractive index measured below the gap by 3% on average, while Abbe numbers were about a quarter too high, and absorption near the edge was often only half the measured."}, "notes": ["Local fields, which are strong in a molecule or a molecular ion, would lower the index most along its bonds, and can halve the birefringence.", "The onsets share the error of HSE06's gap. In our tests on 150 semiconductors to which it gave 1 to 4 eV, HSE06 missed the measured gap by 0.3 eV on average, and was up to about 1 eV too narrow in ionic ones.", "Coordinates of k are in the reciprocal axes of the conventional cell.", "The remaining notes are on the crystal's structure and ground state.", "The gap in r²SCAN is typically 20 to 30% too narrow, by our tests."], "caution": "Some of these results are doubtful; see the notes after them.", "structure": {"cell": {"a": 12.728, "c": 9.342}, "sites": [["Ba", "3a", 0, 0, 0], ["Ge", "3b", 0, 0, 0.5], ["Ge", "18f", 0.0296, 0.4284, 0.0463], ["P", "18f", 0.0047, 0.5701, 0.7061], ["P", "18f", 0.067, 0.8945, 0.6816]], "relaxed_in": "r²SCAN", "starting_structure": "a calculated one from the Open Quantum Materials Database"}, "values": {"refractive_index_at_long_wavelengths": 3.35, "electronic_permittivity": 11.3, "refractive_index_at_589_nm": 4.07, "refractive_index_at_589_nm_by_polarisation": {"across c": 4.2, "along c": 3.79}, "birefringence_at_long_wavelengths": 0.181, "birefringence_at_589_nm": 0.412, "abbe_number": null, "onset_of_direct_absorption_at_1_per_μm_eV": 1.76, "onset_above_band_gap_eV": 0.14, "onset_of_direct_absorption_at_10_per_μm_eV": 2.27, "direct_absorption_at_589_nm_per_μm": 3.9, "efficiency_of_an_ideal_solar_cell_0.5_μm_thick_by_direct_absorption_percent": 24.5}, "ground_state": {"method": "r²SCAN", "program": "dft", "energy_above_hull_meV_per_atom": 0, "magnetic_order": "none"}, "notes_on_the_results": {"notes": ["Every transition is moved up by 0.35 eV, which makes the least direct gap 1.73 eV, as in HSE06. The band gap in HSE06 is 1.62 eV, and without phonons nothing is absorbed between the two.", "The transition across r²SCAN's least direct gap, at a point near k = (0.43, −0.07, 0.41), is weak: its Kane energy 2|p|²/m is 0.27 eV, as a mean over polarisations (0.00 across c and 0.82 along c). The first transition at that point whose mean Kane energy is 1 eV or more lies 1.06 eV higher.", "Some polarisation reaches 1 per μm at 1.73 eV, and at 1.88 eV all of them do, a spread of 0.15 eV. By axis, it is first reached at 1.88 eV across c and 1.73 eV along c.", "Up to 9 eV, the mean ε₂, smoothed, has a peak of 18 at 5.4 eV.", "Light of 589 nm lies above the direct gap, so the index there is the real part of a complex one, which we haven't tested and which can change fast with the wavelength. The mean index rises by 0.6695 from 656 to 486 nm, for an Abbe number of 4.6, which doesn't count, since the crystal absorbs at or near those wavelengths.", "Sunlight (AM1.5G) offers 24.9 mA/cm² above the band gap of 1.62 eV, of which a film 500 nm thick on a mirror, with no reflection at its front, absorbs 20.3. With only the radiative loss of a perfect absorber with that gap, a film's efficiency would be 24.5%."]}, "run_times": {"this_property": ["HSE06 single point with band energies (20 atoms, 54 k-points, bands at 3 k-points): 2.6 min on 16 vCPUs (AMD EPYC).", "r²SCAN single point with independent-particle optics, 2 runs (20 atoms, 54 k-points): 15 s (1 k-point for the optics, 34 empty bands) and 14 min (88 empty bands) on 4 vCPUs (AMD EPYC).", "Together these used 98 vCPU-minutes."]}}